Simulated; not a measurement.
{"fragment": "CH3CH(CH2)NC(CH3)NCH(CH3)CH3", "formula": "C8H16N2", "face": "θ-CuAl₂(001)", "about": "Part of a network of reactions for the thermal atomic layer deposition of CuAl2 on itself. The slab was cut from the crystal at rev-vdW-DF2's lattice (a = 6.044, c = 4.870 Å), and is 7.1 Å thick, with its lowest 55% of atoms held and Al outermost. In rev-vdW-DF2 it had the lowest surface energy of 29 endings of 9 low-index faces that aren't polar, each in its smallest cell, at chemical potentials midway between those of the film's equilibria with its two neighbouring solids. In rev-vdW-DF2's tests of this slab with Cl, CO and an adatom, a finer k-mesh than the energies' moved an energy of adsorption by up to 0.07 eV (5.8%), a wider cell (where the site was the same) by 0.02 eV (1.8%), and more held layers by 0.10 eV (8.0%), where the percentages are of those energies' mean size. The film is taken to be this form of the crystal, though it may grow in another, or be amorphous.", "method": "Plane-wave PAW DFT. rev-vdW-DF2 made the structures and vibrations, from starts that learned potentials proposed, and r²SCAN+rVV10, optB88-vdW and RPBE are single points on those structures. optB88-vdW is close kin to rev-vdW-DF2, so their agreement shows little, and RPBE has no dispersion, so it binds large fragments too weakly. A star marks what is adsorbed. Each fragment is alone in its cell on a clean face, where a film that grows is crowded and rough. Energies are electronic, with no zero-point energy unless they say so. The slab is Al80Cu30, with its lowest 60 atoms held, in a cell of 1.83 nm² by 25 Å, with a dipole correction. Its k-mesh is 2×2 shifted for structures and 3×3 for energies, which are extrapolated from a Gaussian smearing of 0.2 eV. Each energy had a search for lower electronic states. rev-vdW-DF2's also tested for a magnet, and the other methods have spin only where it found one. Free molecules and solids were relaxed in rev-vdW-DF2 too, in cells and meshes of their own, and each method has one cutoff for them and the slab. Atoms count as bonded within 1.22 times the sum of their covalent radii plus 0.1 Å, and hollows of different stacking aren't told apart. Wavenumbers are with the slab held still, so by the reduced mass the stretch of a bond to one of its atoms is too low, by up to about half where that atom is much the lighter.", "search": "The learned potential PET-MAD relaxed 112 starts, which were made by docking it at random sites. It then tried 96 changes to the lowest. Another learned potential relaxed 144 more starts. DFT relaxed 4 of the proposed structures.", "known_errors": ["Against 9 binding energies of H, O and small molecules on Ru, Rh and Ir, derived from measurements, the mean absolute error was 0.33 eV (29% of the mean size) in rev-vdW-DF2, 0.49 (43%) in r²SCAN+rVV10, 0.33 (29%) in optB88-vdW and 0.29 (25%) in RPBE. In rev-vdW-DF2, all of them were too strong. RPBE's error is mostly that of NH₃ and two alkanes, which it binds too weakly or not at all. In rev-vdW-DF2, 7 differences between them of over 0.2 eV (0.61 on average) were 25% off, and 100% had the right sign. So rev-vdW-DF2 missed our pass mark (0.2 eV and 25%, with differences under 50% off and 85% right in sign). Trends between faces are barely tested. No measured case had a halogen, a precursor or a large ligand, or was on Mo or a compound.", "A random 75 early fragments were searched again, about three times as hard and from another seed. In rev-vdW-DF2 that found a state over 0.1 eV lower (3% of a mean formation energy) in 6 of them, by at most 0.8 eV. The larger ones among them had had about 50 to 65 starts on PET-MAD, where later ones have 112."], "first_starts_that_became_something_else_on_PET-MAD": {"CH3CH(CH3)NC(CH3)N* + CH3CHCH2*": 3, "cyclo[CH(CH3)CH2N(C(CH3)(NCH(CH3)2))]*": 2, "CH3CH(CH3)NC(CH3)NC(CH2)CH3* + H*": 1, "cyclo[C(CH3)N(CH(CH3)2)CH2CH(CH3)N]*": 1}, "formation_energy_eV": {"reaction": "8 CH4(g) + 2 NH3(g) → CH3CH(CH2)NC(CH3)NCH(CH3)CH3* + 11 H2(g)", "rev-vdW-DF2": 5.09, "r²SCAN+rVV10": 6.03, "optB88-vdW": 4.79, "RPBE": 8.0, "range": "3.21 eV, 54% of their mean size (1.24 eV without RPBE)", "signs": "agree"}, "in_rev-vdW-DF2": {"bonded": "C to 1 Al; N to 1 Al (×2)", "bonds_to_the_slab_Å": {"C1–Al(s)": [2.04], "N10–Al(s)": [1.94], "N16–Al(s)": [1.96]}, "own_bonds_Å": {"C1–C4": 1.54, "C4–C6": 1.53, "C4–N10": 1.5, "N10–C11": 1.35, "C11–C12": 1.51, "C11–N16": 1.34, "N16–C17": 1.49, "C17–C19": 1.53, "C17–C23": 1.53}, "bader_charge_e": -1.68, "bader_charges_e": {"C1": -0.63, "C4": 0.33, "C6": 0.01, "N10": -1.34, "C11": 0.99, "C12": 0.02, "N16": -1.35, "C17": 0.32, "C19": 0.02, "C23": 0.02}, "work_function_eV": {"clean": 4.06, "with_it": 3.45}, "largest_move_of_a_slab_atom_Å": 0.73, "poses_and_their_eV_above_it_on_the_structures_mesh": [["C to 1 Al; N to 1 Al (×2)", 0.0], ["C to 1 Al; N to 1 Al (×2)", 0.03], ["C to 1 Al; N to 1 Al (×2)", 0.15]], "structure_Å": "C1 0.00 0.00 2.43; H2 0.63 -0.66 3.05; H3 -1.04 -0.38 2.55; C4 0.07 1.41 3.06; H5 -0.45 1.33 4.02; C6 1.52 1.82 3.37; H7 2.15 1.79 2.47; H8 1.57 2.84 3.77; H9 1.96 1.13 4.11; N10 -0.63 2.46 2.25; C11 -1.31 3.43 2.90; C12 -1.33 3.40 4.41; H13 -1.92 2.54 4.77; H14 -1.76 4.30 4.83; H15 -0.31 3.29 4.82; N16 -1.98 4.39 2.24; C17 -2.82 5.41 2.92; H18 -3.28 5.95 2.07; C19 -4.03 4.85 3.68; H20 -4.54 4.08 3.07; H21 -3.77 4.40 4.65; H22 -4.75 5.66 3.87; C23 -2.04 6.49 3.68; H24 -2.71 7.35 3.87; H25 -1.20 6.85 3.06; H26 -1.64 6.16 4.65; Al(s) 0.37 -0.51 0.49; Al(s) -0.30 2.33 0.34; Al(s) -2.24 4.46 0.30"}, "run_times": ["a search for a fragment's poses with the learned potential PET-MAD (136 atoms): 1,192 s on 16 vCPUs (Intel Xeon).", "relaxations with a learned potential, and not DFT (136 atoms): 25 s on one shared H100.", "rev-vdW-DF2 relaxation of a slab, 5 runs (110 to 136 atoms): 31 to 536 s each on 16 vCPUs (AMD EPYC, Intel Xeon).", "rev-vdW-DF2 single point on a slab, with a search for lower electronic states, 3 runs (110 to 136 atoms): 31 to 241 s each on 16 vCPUs (AMD EPYC).", "r²SCAN+rVV10 single point on a slab, with a search for lower electronic states, 2 runs (110 to 136 atoms): 165 to 320 s each on 16 vCPUs (AMD EPYC, Intel Xeon).", "optB88-vdW single point on a slab, with a search for lower electronic states, 2 runs (110 to 136 atoms): 66 to 114 s each on 16 vCPUs (AMD EPYC, Intel Xeon).", "RPBE single point on a slab, with a search for lower electronic states, 2 runs (110 to 136 atoms): 41 to 95 s each on 16 vCPUs (AMD EPYC, Intel Xeon).", "rev-vdW-DF2 force constants of an adsorbate by finite differences in the DFT code, 5 runs (136 atoms): 987 to 2,162 s each on 16 vCPUs (Intel Xeon)."]}